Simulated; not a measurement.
{"series": "recombinative desorption, as the reaction changes (crystal: Si; face: (001)-2×1; cover of the other sites: H; site: neighbouring atoms of two dimers in one row; a guest atom: with one C atom in the nearest like top site that isn't bonded to the site)", "what_changes": "the reaction", "about": "These values are gathered from the members' own records, and the series may have further members that aren't given here. A pair of members is compared in the methods that have both. The methods disagree on it if two put it in opposite orders, each by more than any stated margin, and it's otherwise too close to tell if one is within that margin. Signs are counted likewise. A percentage is null where the mean size is within the margin. Agreement between methods doesn't show that they're right.", "quantities": [{"quantity": "the barrier from the lowest earlier minimum on the surface to the saddle, in eV", "methods_and_checks": ["Plane-wave PAW DFT on slabs in the DFT code, with no zero-point terms. A learned potential proposed the structures, r²SCAN+rVV10 converged them, and any other method is a single point on those. This sort of step missed our check against measurements. Against 6 measured barriers to the desorption of H₂ from Si, Ge and diamond, and of HCl and HBr from Ge, with zero-point terms added and the lowest of our mechanisms for each, r²SCAN+rVV10 was off by 0.33 eV on average (15% of their mean size), and too high in 4. On the same structures the error was 0.34 eV (15%) in HSE06-D3(BJ), 0.43 eV (19%) in rev-vdW-DF2, 0.49 eV (21%) in RPBE. Of 8 differences over 0.3 eV between those cases, r²SCAN+rVV10 had the right sign in 8, and was off by 0.63 eV (39%) on average. Most of the references rest on desorption peaks with an assumed prefactor, and are uncertain by about 15%. The largest misses, on diamond, are each for one mechanism. RPBE has no dispersion term, so can put a state that dispersion binds, as it does a large adsorbed molecule, far too high. The methods' agreement is therefore also counted without it."], "members": [{"member": "Cl* + H* → HCl(g), at neighbouring atoms of two dimers in one row (Si–Cl and Si–H)", "note": "Its own record lists a doubt.", "r²SCAN+rVV10": 2.98, "HSE06-D3(BJ)": 2.97, "rev-vdW-DF2": 2.74, "RPBE": 2.72}, {"member": "H* + H* → H₂(g), at neighbouring atoms of two dimers in one row (Si–H and Si–H)", "r²SCAN+rVV10": 2.34, "HSE06-D3(BJ)": 2.33, "rev-vdW-DF2": 2.09, "RPBE": 2.14, "ωB97M-V": 2.89}], "agreement": {"margin": 0.03, "all methods but RPBE": {"on_each_member's_sign": {"agree": 2, "disagree": 0}, "on_each_pair's_order": {"agree": 1, "disagree": 0}}, "all methods": {"on_each_member's_sign": {"agree": 2, "disagree": 0}, "on_each_pair's_order": {"agree": 1, "disagree": 0}}, "HSE06-D3(BJ) against r²SCAN+rVV10": {"on_each_member's_sign": {"agree": 2, "disagree": 0}, "on_each_pair's_order": {"agree": 1, "disagree": 0}, "mean_difference": -0.01, "mean_absolute_difference_as_percent_of_the_mean_size": 0.4, "mean_absolute_difference_in_changes_between_members_as_percent_of_their_mean_size": 0.0}, "rev-vdW-DF2 against r²SCAN+rVV10": {"on_each_member's_sign": {"agree": 2, "disagree": 0}, "on_each_pair's_order": {"agree": 1, "disagree": 0}, "mean_difference": -0.245, "mean_absolute_difference_as_percent_of_the_mean_size": 9.2, "mean_absolute_difference_in_changes_between_members_as_percent_of_their_mean_size": 1.6}, "RPBE against r²SCAN+rVV10": {"on_each_member's_sign": {"agree": 2, "disagree": 0}, "on_each_pair's_order": {"agree": 1, "disagree": 0}, "mean_difference": -0.23, "mean_absolute_difference_as_percent_of_the_mean_size": 8.6, "mean_absolute_difference_in_changes_between_members_as_percent_of_their_mean_size": 9.4}}}, {"quantity": "the largest rise on the whole way from the reactants to the products, any desorption included, in eV", "methods_and_checks": ["Plane-wave PAW DFT on slabs in the DFT code, with no zero-point terms. A learned potential proposed the structures, r²SCAN+rVV10 converged them, and any other method is a single point on those. This sort of step missed our check against measurements. Against 6 measured barriers to the desorption of H₂ from Si, Ge and diamond, and of HCl and HBr from Ge, with zero-point terms added and the lowest of our mechanisms for each, r²SCAN+rVV10 was off by 0.33 eV on average (15% of their mean size), and too high in 4. On the same structures the error was 0.34 eV (15%) in HSE06-D3(BJ), 0.43 eV (19%) in rev-vdW-DF2, 0.49 eV (21%) in RPBE. Of 8 differences over 0.3 eV between those cases, r²SCAN+rVV10 had the right sign in 8, and was off by 0.63 eV (39%) on average. Most of the references rest on desorption peaks with an assumed prefactor, and are uncertain by about 15%. The largest misses, on diamond, are each for one mechanism. RPBE has no dispersion term, so can put a state that dispersion binds, as it does a large adsorbed molecule, far too high. The methods' agreement is therefore also counted without it."], "members": [{"member": "Cl* + H* → HCl(g), at neighbouring atoms of two dimers in one row (Si–Cl and Si–H)", "note": "Its own record lists a doubt.", "r²SCAN+rVV10": 3.13, "HSE06-D3(BJ)": 3.12, "rev-vdW-DF2": 3.07, "RPBE": 2.84}, {"member": "H* + H* → H₂(g), at neighbouring atoms of two dimers in one row (Si–H and Si–H)", "r²SCAN+rVV10": 2.34, "HSE06-D3(BJ)": 2.33, "rev-vdW-DF2": 2.22, "RPBE": 2.14, "ωB97M-V": 2.89}], "agreement": {"margin": 0.03, "all methods but RPBE": {"on_each_member's_sign": {"agree": 2, "disagree": 0}, "on_each_pair's_order": {"agree": 1, "disagree": 0}}, "all methods": {"on_each_member's_sign": {"agree": 2, "disagree": 0}, "on_each_pair's_order": {"agree": 1, "disagree": 0}}, "HSE06-D3(BJ) against r²SCAN+rVV10": {"on_each_member's_sign": {"agree": 2, "disagree": 0}, "on_each_pair's_order": {"agree": 1, "disagree": 0}, "mean_difference": -0.01, "mean_absolute_difference_as_percent_of_the_mean_size": 0.4, "mean_absolute_difference_in_changes_between_members_as_percent_of_their_mean_size": 0.0}, "rev-vdW-DF2 against r²SCAN+rVV10": {"on_each_member's_sign": {"agree": 2, "disagree": 0}, "on_each_pair's_order": {"agree": 1, "disagree": 0}, "mean_difference": -0.09, "mean_absolute_difference_as_percent_of_the_mean_size": 3.3, "mean_absolute_difference_in_changes_between_members_as_percent_of_their_mean_size": 7.6}, "RPBE against r²SCAN+rVV10": {"on_each_member's_sign": {"agree": 2, "disagree": 0}, "on_each_pair's_order": {"agree": 1, "disagree": 0}, "mean_difference": -0.245, "mean_absolute_difference_as_percent_of_the_mean_size": 9.0, "mean_absolute_difference_in_changes_between_members_as_percent_of_their_mean_size": 11.4}}}, {"quantity": "the reaction energy, in eV", "methods_and_checks": ["Plane-wave PAW DFT on slabs in the DFT code, with no zero-point terms. A learned potential proposed the structures, r²SCAN+rVV10 converged them, and any other method is a single point on those. This sort of step missed our check against measurements. Against 6 measured barriers to the desorption of H₂ from Si, Ge and diamond, and of HCl and HBr from Ge, with zero-point terms added and the lowest of our mechanisms for each, r²SCAN+rVV10 was off by 0.33 eV on average (15% of their mean size), and too high in 4. On the same structures the error was 0.34 eV (15%) in HSE06-D3(BJ), 0.43 eV (19%) in rev-vdW-DF2, 0.49 eV (21%) in RPBE. Of 8 differences over 0.3 eV between those cases, r²SCAN+rVV10 had the right sign in 8, and was off by 0.63 eV (39%) on average. Most of the references rest on desorption peaks with an assumed prefactor, and are uncertain by about 15%. The largest misses, on diamond, are each for one mechanism. RPBE has no dispersion term, so can put a state that dispersion binds, as it does a large adsorbed molecule, far too high. The methods' agreement is therefore also counted without it."], "members": [{"member": "Cl* + H* → HCl(g), at neighbouring atoms of two dimers in one row (Si–Cl and Si–H)", "note": "Its own record lists a doubt.", "r²SCAN+rVV10": 3.13, "HSE06-D3(BJ)": 3.12, "rev-vdW-DF2": 3.07, "RPBE": 2.74}, {"member": "H* + H* → H₂(g), at neighbouring atoms of two dimers in one row (Si–H and Si–H)", "r²SCAN+rVV10": 2.28, "HSE06-D3(BJ)": 2.3, "rev-vdW-DF2": 2.22, "RPBE": 2.07, "ωB97M-V": 2.68}], "agreement": {"margin": 0.03, "all methods but RPBE": {"on_each_member's_sign": {"agree": 2, "disagree": 0}, "on_each_pair's_order": {"agree": 1, "disagree": 0}}, "all methods": {"on_each_member's_sign": {"agree": 2, "disagree": 0}, "on_each_pair's_order": {"agree": 1, "disagree": 0}}, "HSE06-D3(BJ) against r²SCAN+rVV10": {"on_each_member's_sign": {"agree": 2, "disagree": 0}, "on_each_pair's_order": {"agree": 1, "disagree": 0}, "mean_difference": 0.005, "mean_absolute_difference_as_percent_of_the_mean_size": 0.6, "mean_absolute_difference_in_changes_between_members_as_percent_of_their_mean_size": 3.5}, "rev-vdW-DF2 against r²SCAN+rVV10": {"on_each_member's_sign": {"agree": 2, "disagree": 0}, "on_each_pair's_order": {"agree": 1, "disagree": 0}, "mean_difference": -0.06, "mean_absolute_difference_as_percent_of_the_mean_size": 2.2, "mean_absolute_difference_in_changes_between_members_as_percent_of_their_mean_size": 0.0}, "RPBE against r²SCAN+rVV10": {"on_each_member's_sign": {"agree": 2, "disagree": 0}, "on_each_pair's_order": {"agree": 1, "disagree": 0}, "mean_difference": -0.3, "mean_absolute_difference_as_percent_of_the_mean_size": 11.1, "mean_absolute_difference_in_changes_between_members_as_percent_of_their_mean_size": 21.2}}}]}